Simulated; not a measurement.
{"formula": "SrAg2ZnSn", "space_group": "Imm2", "property": "electric field gradients and quadrupole couplings", "method": {"name": "r²SCAN", "program": "dft", "known_error": "In our tests on 74 crystals, 83 quadrupole couplings of various elements lay typically 10% from the measured ones, and within 25% four times in five, though small ones can be far off."}, "notes": ["The gradients are for atoms at rest. Vzz is the tensor's principal value of largest size. A coupling is the size of eQVzz/h, for the isotope's tabulated quadrupole moment Q (Stone, IAEA, INDC(NDS)-0833, 2021). A site's number counts its element's sites in the structure's order.", "Spin–orbit coupling is left out, which can move the gradients at and beside Sn. In our tests it moved some heavy elements' by next to nothing, and Bi's in Bi₂Se₃ by over half."], "caution": "Some of these results are doubtful; see the notes after them.", "values": {"sites": {"Sr": {"Vzz_1e21_V_per_m2": -1.92, "asymmetry": 0.36, "isotope": "87Sr", "quadrupole_coupling_size_MHz": 14.1, "highest_NQR_line_MHz": 2.33}, "Ag1": {"Vzz_1e21_V_per_m2": 9.18, "asymmetry": 0.25}, "Ag2": {"Vzz_1e21_V_per_m2": 6.81, "asymmetry": 0.28}, "Zn": {"Vzz_1e21_V_per_m2": 2.41, "asymmetry": 0.49, "Vzz_axis": "along b", "isotope": "67Zn", "quadrupole_coupling_size_MHz": 7.12, "highest_NQR_line_MHz": 2.05}, "Sn": {"Vzz_1e21_V_per_m2": -7.11, "asymmetry": 0.72}}}, "structure": {"cell": {"a": 4.504, "b": 4.608, "c": 11.285}, "sites": [["Sr", "2a", 0, 0, 0], ["Ag", "2a", 0, 0, 0.3906], ["Ag", "2b", 0, 0.5, 0.7369], ["Zn", "2a", 0, 0, 0.6171], ["Sn", "2b", 0, 0.5, 0.2496]], "relaxed_in": "r²SCAN", "starting_structure": "a calculated one from the Alexandria database"}, "ground_state": {"method": "r²SCAN", "program": "dft", "energy_above_hull_meV_per_atom": 73, "magnetic_order": "none"}, "notes_on_the_results": {"notes": ["At Sr, Ag1, Ag2 and Sn, a coarser mesh of k-points may change the gradient by up to a quarter, or by 0.04 × 10²¹ V/m² where it is small."]}, "run_times": {"this_property": ["r²SCAN single point with electric field gradients (5 atoms, 3,600 k-points): 27 s on 16 vCPUs (AMD EPYC).", "r²SCAN single point with electric field gradients (5 atoms, 1,600 k-points): 29 s on 4 vCPUs (AMD EPYC).", "Together these used 9.1 vCPU-minutes."]}}